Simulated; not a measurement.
{"formula": "La6PdZn5", "space_group": "Cmmm", "property": "orbital make-up of the electronic states", "method": {"name": "r²SCAN, with Löwdin's projections of the states", "program": "our DFT code", "known_error": "In our tests on 61 crystals, our DFT code and VASP agreed within 0.05 eV on a centre and 1 point on a share nine times in ten, but another choice of orbitals often changes a share by 10 to 60% of itself, and typically moves a centre by 0.1 eV, or by 0.3 for an early metal's d and 0.7 for a metal's p."}, "notes": ["Our DFT code projects the states on free atoms' orbitals, made orthogonal by Löwdin's method, and our own script averages over energy, so counts and shares are approximate.", "A shell's centre is the mean energy of the middle 80% of its filled states, over all its element's atoms, and its marks are the means around their 10% and 90% points. Its count includes its share of the bonds, so a formally empty shell has one too.", "In our tests against measurement (in arXiv:1505.05245 and arXiv:2007.11150), r²SCAN put the d states of Zn and Cd 1.6 to 3.2 eV too high.", "Energies are from the Fermi level, and states are counted down to −12 eV, or −17 for La 5d and Zn 3d. A shell may have gaps between its marks, so its centre is a mean and needn't be a level. Weight in a distant band can pull a mark far out, and the centre too.", "Densities of states are of both spins, and are converged to about 5%, except beside narrow peaks and in dips. Those at the Fermi level are averaged over about 0.1 eV, so beside a steep edge they take in its tail.", "The rest of the states lies in shells that aren't named, such as most elements' outer s, or in no orbital, as between the atoms. Most metals' empty p shells aren't projected on, so their neighbours' counts and shares take in part of that weight.", "The d shell of La is wide enough to take in part of the neighbours' states, so its weight in the filled states and at the Fermi level can be too high.", "The f shell of La is empty in the free atom, so its count is mixed in from other states, and its weight in the filled states and at the Fermi level depends much on the projection."], "structure": {"cell": {"a": 5.298, "b": 15.905, "c": 7.452}, "sites": [["La", "4k", 0, 0, 0.2452], ["La", "8n", 0, 0.3372, 0.2493], ["Pd", "2b", 0.5, 0, 0], ["Zn", "2c", 0.5, 0, 0.5], ["Zn", "4i", 0, 0.1759, 0], ["Zn", "4j", 0, 0.1716, 0.5]], "relaxed_in": "r²SCAN", "starting_structure": "a calculated one from the Alexandria database"}, "values": {"filled_shells": {"La 5d": {"electrons_per_atom": 2.5, "centre_eV": -1.7, "lower_mark_eV": -4.3, "upper_mark_eV": -0.2}, "La 4f": {"electrons_per_atom": 0.2, "centre_eV": -1.13, "lower_mark_eV": -3.9, "upper_mark_eV": -0.1}, "Pd 4d": {"electrons_per_atom": 9.2, "centre_eV": -3.18, "lower_mark_eV": -3.5, "upper_mark_eV": -2.8}, "Zn 3d": {"electrons_per_atom": 9.9, "centre_eV": -7.21, "lower_mark_eV": -7.3, "upper_mark_eV": -7.1}}, "states_at_the_fermi_level_per_eV_per_atom": 0.91, "mean_states_per_eV_per_atom_in_ranges_from_the_fermi_level": {"−1.5 to 0 eV": 0.76, "−0.3 to 0 eV": 0.76, "0 to 0.3 eV": 0.93, "0 to 1.5 eV": 1.1}, "shares_at_the_fermi_level_percent": {"La 5d": 74, "La 4f": 7, "Pd 4d": 2, "Zn 3d": 1, "the rest": 16}, "states_at_the_fermi_level_per_eV_per_atom_of_its_element": {"La 5d": 1.34, "La 4f": 0.13, "Pd 4d": 0.22, "Zn 3d": 0.02}}, "ground_state": {"method": "r²SCAN", "program": "our DFT code", "energy_above_hull_meV_per_atom": 18, "magnetic_order": "none"}, "notes_on_the_results": {"notes": ["Within 1.5 eV of the Fermi level the density of states, per eV and atom and averaged over about 0.1 eV, is highest (1.86) at +1.25 eV. Within 1.5 eV of the Fermi level it is lowest (0.48) at the lower end of that range."]}, "run_times": {"this_property": ["Our DFT code, r²SCAN single point with density of states (12 atoms, 245 k-points, 1,521-point k-mesh for the density of states): 50 s on 16 vCPUs (AMD EPYC)."]}}